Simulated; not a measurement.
{"formula": "KAgMgF4", "space_group": "I4mm", "property": "spin–orbit splittings at the band edges", "method": {"name": "r²SCAN with spin–orbit coupling", "program": "dft", "known_error": "In our tests on 11 semiconductors with no atom heavier than tellurium, r²SCAN's split-off energies were typically 5% under the measured ones (in Carrier and Wei, arXiv:cond-mat/0403409), while its gaps are usually too narrow, and its spin splittings have had only one test against measurement (Sakano et al., arXiv:1205.3005)."}, "notes": ["The bands, and so the gap, were made self-consistent with spin–orbit coupling, with no atom moved.", "Coordinates of k are in the reciprocal axes of the conventional cell.", "The remaining notes are on the crystal's structure and ground state.", "r²SCAN puts Cu's and Ag's filled d levels too high, so such a compound's gap is typically 1 to 2 eV too narrow, and can close."], "values": {"r²SCAN_gap_without_the_coupling_eV": 3.14, "r²SCAN_gap_with_the_coupling_eV": 3.06, "valence_top_at": "near k = (0.5, 0, 0)", "conduction_bottom_at": "Γ", "valence_spin_splitting_meV": 1, "conduction_spin_splitting_meV": 0, "conduction_spin_splitting_coefficient_α_eV_Å": "under 0.05"}, "structure": {"cell": {"a": 3.905, "c": 12.703}, "sites": [["K", "2a", 0, 0, 0], ["Ag", "2a", 0, 0, 0.3003], ["Mg", "2a", 0, 0, 0.6513], ["F", "2a", 0, 0, 0.4904], ["F", "2a", 0, 0, 0.8052], ["F", "4b", 0, 0.5, 0.151]], "relaxed_in": "r²SCAN", "starting_structure": "a calculated one from the Alexandria database"}, "ground_state": {"method": "r²SCAN", "program": "dft", "energy_above_hull_meV_per_atom": 58, "magnetic_order": "none"}, "notes_on_the_results": {"notes": ["Without the coupling, neither edge is a threefold level that lies clear of the other bands, so no split-off energy is given.", "Spins at the valence edge: the band's two branches lie 1.4 meV apart. The edge is a valley away from the k-points at which time reversal makes them meet, so it has no linear coefficient. Of such points the band comes nearest to the edge at the zone-boundary point k = (0.5, 0, 0.5), 0.8 meV lower, near which its branches part by 2αk, with α of 0.09 eV Å along [0 1 0] and next to nothing across it.", "Spins at the conduction edge: the band's two branches lie within 1 meV of each other. Near Γ they have no splitting that is linear in k, or one with a coefficient under 0.05 eV Å."]}, "run_times": {"this_property": ["r²SCAN+SOC single point with band energies (7 atoms, 100 k-points, with a search for the band edges over many further k-points): 13 s on 16 vCPUs (Intel Xeon)."]}}